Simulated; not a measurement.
{"formula": "C14H20ClIrN2S", "space_group": "P-1", "property": "Bader charges", "method": {"name": "r²SCAN+rVV10, with Bader's analysis of the density", "program": "our DFT code", "known_error": "In our tests on over 100 crystals, our DFT code's and VASP's mean charges of an element differed by 0.01 e in the median, and by about 0.3 e at most, in perchlorates, where our DFT code's match a calculation with all the electrons."}, "notes": ["Sites are numbered by element in the order of the structure's list, and are given only where an element's atoms differ by 0.05 e or more.", "A Bader charge is not an oxidation state: in a salt it's usually smaller, and in an alloy it also counts how the atoms share the space.", "Our own script averages the atoms' charges, and gives any maximum of the density on a bond between two like atoms of a non-metal or metalloid to those atoms.", "The values leave out spin–orbit coupling.", "The remaining notes are on the crystal's structure and ground state.", "In a crystal of molecules, the gap in r²SCAN+rVV10 was typically 35 to 45% narrower than by G₀W₀ in our tests."], "structure": {"cell": {"a": 7.188, "b": 8.111, "c": 12.413, "alpha": 82.5, "beta": 80.97, "gamma": 89.25}, "sites": [["N", "2i", 0.1223, 0.2972, 0.1503], ["N", "2i", 0.2268, 0.5248, 0.0198], ["H", "2i", 0.0029, 0.6613, 0.2454], ["H", "2i", -0.0514, 0.7693, 0.6361], ["H", "2i", -0.0604, 0.4233, 0.3879], ["H", "2i", 0.1057, 0.8944, 0.0971], ["H", "2i", 0.1704, 0.0317, 0.618], ["H", "2i", 0.1724, 0.7241, 0.6742], ["H", "2i", 0.1284, 0.7829, 0.42], ["H", "2i", 0.2079, 0.0386, 0.8015], ["H", "2i", 0.1736, 0.317, 0.5639], ["H", "2i", 0.3264, 0.8464, 0.0223], ["H", "2i", 0.1199, 0.8379, 0.9628], ["H", "2i", 0.1938, 0.9565, 0.2545], ["H", "2i", 0.3002, 0.5662, 0.9423], ["H", "2i", 0.3246, 0.8471, 0.4708], ["H", "2i", 0.2935, 0.5452, 0.3679], ["H", "2i", 0.4139, 0.0107, 0.5829], ["H", "2i", 0.3098, 0.0738, 0.332], ["H", "2i", 0.3705, 0.2658, 0.4725], ["H", "2i", 0.3935, 0.5114, 0.5968], ["H", "2i", 0.5126, 0.9984, 0.8587], ["Ir", "2i", 0.4252, 0.3133, 0.781], ["C", "2i", 0.0363, 0.6699, 0.6685], ["C", "2i", 0.0539, 0.4038, 0.2197], ["C", "2i", 0.0644, 0.5764, 0.1896], ["C", "2i", 0.1534, 0.6369, 0.0859], ["C", "2i", 0.1766, 0.8143, 0.0401], ["C", "2i", 0.2123, 0.358, 0.0512], ["C", "2i", 0.3055, 0.0889, 0.6223], ["C", "2i", 0.2792, 0.8098, 0.3974], ["C", "2i", 0.3295, 0.0859, 0.7421], ["C", "2i", 0.316, 0.2661, 0.5604], ["C", "2i", 0.3103, 0.9525, 0.3016], ["C", "2i", 0.3821, 0.6525, 0.3692], ["C", "2i", 0.4319, 0.3811, 0.6101], ["C", "2i", 0.5091, 0.0639, 0.7766], ["S", "2i", 0.306, 0.2192, 0.9644], ["Cl", "2i", 0.4519, 0.6042, 0.7917]], "relaxed_in": "r²SCAN+rVV10", "starting_structure": "a measured one from the Crystallography Open Database"}, "values": {"mean_charges_e": {"N": -1.31, "H": 0.05, "Ir": 0.54, "C": 0.12, "S": -0.07, "Cl": -0.61}, "charges_of_unlike_sites_e": {"N1": -1.27, "N2": -1.36, "H1": 0.08, "H2": 0.05, "H3": 0.02, "H4": 0.05, "H5": 0.0, "H6": 0.08, "H7": -0.01, "H8": 0.03, "H9": -0.02, "H10": 0.08, "H11": 0.07, "H12": 0.01, "H13": 0.51, "H14": 0.0, "H15": 0.03, "H16": 0.0, "H17": 0.01, "H18": 0.01, "H19": 0.04, "H20": 0.05, "C1": -0.02, "C2": 0.61, "C3": 0.03, "C4": 0.48, "C5": -0.01, "C6": 0.89, "C7": 0.03, "C8": 0.02, "C9": -0.1, "C10": 0.03, "C11": 0.03, "C12": -0.11, "C13": -0.1, "C14": -0.09}, "mean_basin_volumes_Å3": {"N": 14.6, "H": 6.4, "Ir": 19.0, "C": 8.6, "S": 24.2, "Cl": 30.4}}, "ground_state": {"method": "r²SCAN+rVV10", "program": "our DFT code", "energy_above_hull_meV_per_atom": 171, "magnetic_order": "none"}, "notes_on_the_results": {"notes": ["The remaining notes are on the crystal's structure and ground state.", "Its volume ends 7% smaller than in the measured structure from which it began. The calculation leaves out thermal and zero-point expansion."]}, "run_times": {"this_property": ["Our DFT code, r²SCAN+rVV10 single point with Bader charges (78 atoms, 72 k-points): 68 s on 16 vCPUs (Intel Xeon)."]}}